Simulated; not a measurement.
{"film": "borophosphosilicate glass with three B and two P to 14 Si", "gas": "Cl₂", "method": "Plane-wave PAW DFT in VASP 6.6.1, at Γ, in fixed periodic cells with one neutral molecule or atom of the gas. The learned potential PET-MAD-S 1.6, with D3, proposed the sites and paths, and chose the optimiser's steps. Any structure here was then relaxed on r²SCAN+rVV10's own forces, with a cutoff of 400 eV and VASP's standard PAW datasets for most non-metals. Those settings also gave the vibrations, and leave multiple bonds such as N₂'s about 1% too long. Energies are single points at those structures, with more accurate datasets and a cutoff of 600 eV, in r²SCAN+rVV10, rev-vdW-DF2, PBE0-D3(BJ) and r²SCAN. The last lacks long-range dispersion, and any of them may prefer another site or path than the first's. Spin is assumed to be absent. Energies have no zero-point or thermal term, unless they say so.", "cells": "The film is modelled by 5 periodic cells, with no surface, which were chosen from 12 for a low energy and a wide gap. Each was built from chosen groups, with no dangling bond, by Wooten, Winer and Weaire's bond switching on our own rough springs, at a chosen 2.18 g/cm³, so its chemistry is assumed, and a deposited film has more defects. The learned potential PET-MAD-S 1.6 then relaxed each, with or without a brief anneal, and kept whichever of 40 or more local disturbances lowered it, and r²SCAN+rVV10 relaxed it to zero stress. This case tried 5 of them, with their atoms relaxed again in VASP.", "check_against_measurements": "This case has no verdict of its own. r²SCAN+rVV10's medians, with zero-point energy, were compared with measurements by marks that were set beforehand. Plain, melt-quenched amorphous SiO₂ passes, against silica glass. For He, Ne, H₂, O₂, Ar and N₂ the barriers to diffusion are off by 0.11 eV (14%) on average, and the permeabilities, at 200 to 1,000 °C, by a factor of 5. With Kr too, the permeabilities' activation energies are off by 0.16 eV (19%). Ar's barriers are too high, and O₂'s and N₂'s too low. SiO₂ of ordinary density that was built by bond switching is too open: its permeabilities are about 30 times too high, and their activation energies just miss their mark of 25%. A looser set of four barriers to diffusion, whose real films may differ from these cells, is off by 44%, and misses its mark of 35%. He's in amorphous ZrSiO₄ is within 1%, and water's is too low by under 10% in SiO₂ and by about a quarter in porous SiCOH, but H₂'s in hydrogenated carbon is six times too high. Against membranes that probably have pores or defects, with no mark, the activation energies of He and H₂ in SiC:H are six to eight times too high, and in the most methylated SiCOH, He's is about 20% too high and CO₂'s a third of the measured one. So a deposited film may pass a gas far more easily than these cells do.", "known_errors": "These are of the barrier to permeation in r²SCAN+rVV10, with percentages of the values' mean size. A case's cells scatter by 0.42 eV (37%) on average, as a standard deviation, so a median of five is itself rough. In cells of 22 films, nearly all of light elements, eight k-points or single points in a second code (our DFT code) each moved it by under 0.01 eV (under 1%) on average. Relaxing at the final settings moved it by 0.02 eV (1%), mostly through one cell that fell by a fifth. In the learned potential, eight copies of the cell with one molecule lowered it by 0.04 eV (3%) on average, and by up to 0.12 eV, in the 20 that converged. A harder search from another seed gave the same value, to 0.03 eV, in 24 of 28 cells, a lower one in two, a higher one in one, and no path in one. ", "film_alone": {"atoms_in_a_cell": {"Si": 28, "B": 6, "P": 4, "O": 75}, "density_g_per_cm3": 2.26, "median_gap_at_Γ_eV": {"r²SCAN+rVV10": 5.76, "rev-vdW-DF2": 5.02, "PBE0-D3(BJ)": 7.77, "r²SCAN": 5.89}}, "definitions": "A cell's path is the lowest that was found on which the gas can go on without end, in any one direction, through the periodic film. A window is a narrow place between two voids, and a top is a maximum of the energy along a path. The barrier to permeation is the highest top's energy minus the free gas's, and is negative where the whole path lies below that. The barrier to diffusion is that top's energy minus the cell's lowest site's, for a gas that has come to equilibrium among the sites. The gas has to stay whole, with no new covalent bond, though it may bind to a metal's ion, and H₂O, NH₃, HF and H₂ to any cation. Nothing here includes pinholes, cracks, grain boundaries, pores wider than a cell or transport after a reaction, any of which can carry far more in a real film. The potential searched the windows, dropping any hop in which the gas reacts, and it alone shows that a path joins up. DFT converged those of its tops that could be the highest, and their rivals, and then relaxed to both sides of the highest. A ring is a loop of the film's bonds at that top. The gas is followed in straight lines from the top to the minima on both sides, and may cross the smallest ring well before or after the top, which counts only if that ring is still whole. A larger ring is also named if one was found around the gas at the top. A top's lowest vibration is taken for the one along the path, and is left out. The gas's vibrations are harmonic, with the film held. One whose force constant is negative or under 0.05 eV/Å² is listed as soft, and is raised to that wherever it's used. The film's strain energy is that of its atoms as they stand, with the gas taken away, minus the relaxed film's. Two of the film's atoms count as bonded up to 0.33 Å beyond their covalent radii's sum, but not a metal to a metal, Si or Ge, nor two cations that only share an edge. A bond is listed as broken or made only if their distance also changes by more than 0.5 Å.", "cells_with_a_value": 5, "doubts": ["Some of these results are doubtful; see the notes after them."], "median_barrier_to_permeation_eV": {"r²SCAN+rVV10": 1.4, "rev-vdW-DF2": 1.36, "PBE0-D3(BJ)": 1.52, "r²SCAN": 1.88}, "methods_with_dispersion_agree_on_that": {"on_the_sign": true, "spread_eV": 0.16, "as_a_percent_of_r²SCAN+rVV10's": 11}, "median_barrier_to_diffusion_eV": {"r²SCAN+rVV10": 1.76, "rev-vdW-DF2": 1.61, "PBE0-D3(BJ)": 1.71, "r²SCAN": 1.77}, "r²SCAN+rVV10's_medians_with_the_gas's_zero-point_energy_eV": {"permeation": 1.45, "diffusion": 1.77}, "rough_permeability": {"about": "By transition-state theory at each cell's highest top alone: (kT/h) × (q_top/q_gas) × exp(−E/kT) × L²/(3V) ÷ RT. E is the barrier to permeation with no zero-point energy, L the path's repeat and V the cell's volume. q_top is the partition function of the gas's vibrations there, less the lowest, and q_gas the free ideal gas's in a unit volume, both from the bottoms of their wells. Every method takes r²SCAN+rVV10's vibrations. For a dilute gas, the flux through a film is this times the difference in pressure, divided by the thickness. It leaves out other paths and tops, tunnelling, the film's own motion and any change in the film on heating. It's therefore uncertain by a power of ten at best, and by many where the barrier is high, the film is cold or the cells differ. At 25 °C the median cell's lowest site would be half full at about 1e5 Pa, above which the gas isn't dilute and this may not hold.", "median_log10_of_mol_per_m_s_Pa": {"25 °C": {"r²SCAN+rVV10": -40.9, "rev-vdW-DF2": -40.1, "PBE0-D3(BJ)": -42.7, "r²SCAN": -49.0}, "200 °C": {"r²SCAN+rVV10": -31.8, "rev-vdW-DF2": -31.3, "PBE0-D3(BJ)": -32.9, "r²SCAN": -36.9}, "400 °C": {"r²SCAN+rVV10": -27.1, "rev-vdW-DF2": -26.7, "PBE0-D3(BJ)": -27.9, "r²SCAN": -30.7}, "900 °C": {"r²SCAN+rVV10": -22.2, "rev-vdW-DF2": -22.0, "PBE0-D3(BJ)": -22.7, "r²SCAN": -24.3}}, "r²SCAN+rVV10's_in_each_cell": {"25 °C": [-40.9, -50.4, -43.4, -37.1, -34.1], "200 °C": [-31.8, -37.9, -33.2, -29.5, -27.2], "400 °C": [-27.1, -31.4, -28.0, -25.6, -23.7], "900 °C": [-22.2, -24.8, -22.6, -21.5, -20.1]}}, "by_cell": {"cell 1": {"search": "The potential tried 73 windows and relaxed 84 hops among 61 sites, in 49,689 force calls. The path repeats after 11.8 Å. DFT was run at 3 of its 12 tops, and at 4 of rival paths.", "highest_top": {"energy_above_the_free_gas_eV": {"r²SCAN+rVV10": 1.4, "rev-vdW-DF2": 1.36, "PBE0-D3(BJ)": 1.52, "r²SCAN": 1.88}, "r²SCAN+rVV10": {"it_is": "a converged saddle", "zero-point_energy_above_the_free_gas's_eV": 0.04, "gas's_wavenumbers_per_cm": [100, 160, 180, 230, 550], "gas's_bonds_Å": [1.978], "nearest_contacts_Å": "Cl···O 2.69, Cl···O 2.79, Cl···O 2.93, Cl···O 2.94, Cl···O 2.96, Cl···O 2.97", "gas's_Bader_charge": 0.02, "from_its_centre_to_the_untouched_film's_nearest_atom_Å": 1.83, "film's_largest_move_Å": "O 1.37", "film's_strain_energy_eV": 1.22, "film's_bonds_changed": "none", "gas's_atoms_from_its_centre_Å": "Cl 0.33 0.42 -0.83; Cl -0.33 -0.42 0.83", "film's_atoms_within_4_Å_of_that_centre": "O 0.76 2.29 1.42; O -2.80 0.46 0.23; O 1.40 -2.24 -1.44; O -2.17 -1.71 -1.23; O 1.99 0.00 2.32; P -2.62 1.84 -0.21; O 1.74 -2.54 1.15; O -1.67 2.76 0.63; O -0.59 -3.25 0.10; Si 0.99 -3.17 -0.13; O -2.11 2.08 -1.65; Si 1.97 1.61 2.25; Si 2.67 -1.38 1.79; Si -0.63 2.96 1.86; Si -2.14 -2.87 -0.11; Si -1.96 1.28 -3.08; O -0.43 1.27 -3.63; O 3.75 -0.91 0.68; B -2.80 -1.40 -2.39; O -2.60 -0.19 -3.00"}}, "barrier_to_diffusion_eV": {"r²SCAN+rVV10": 1.76, "rev-vdW-DF2": 1.61, "PBE0-D3(BJ)": 1.71, "r²SCAN": 1.77}, "the_step_across_that_top_in_r²SCAN+rVV10": {"gas's_move_Å": 3.3, "film's_largest_move_Å": 1.1, "smallest_ring_found_that_the_gas_passes_through": "Si₆BPO₈", "top_above_the_minima_on_its_two_sides,_at_the_relaxations'_settings_eV": [1.75, 0.18]}}, "cell 2": {"search": "The potential tried 73 windows and relaxed 100 hops among 61 sites, in 68,097 force calls. The path repeats after 11.6 Å. DFT was run at 6 of its 13 tops, and at 1 of rival paths.", "highest_top": {"energy_above_the_free_gas_eV": {"r²SCAN+rVV10": 1.96, "rev-vdW-DF2": 2.11, "PBE0-D3(BJ)": 2.06, "r²SCAN": 2.46}, "r²SCAN+rVV10": {"it_is": "a converged saddle", "zero-point_energy_above_the_free_gas's_eV": 0.05, "gas's_wavenumbers_per_cm": [140, 190, 200, 210, 570], "gas's_bonds_Å": [1.961], "nearest_contacts_Å": "Cl···O 2.68, Cl···O 2.72, Cl···O 2.74, Cl···O 2.77, Cl···O 2.77, Cl···O 2.89", "gas's_Bader_charge": 0.02, "from_its_centre_to_the_untouched_film's_nearest_atom_Å": 2.29, "film's_largest_move_Å": "O 2.36", "film's_strain_energy_eV": 1.26, "part_of_that_which_stays_once_the_film_is_relaxed_without_the_gas_eV": 0.56, "film's_bonds_changed": {"broken": {"Si–O": 1}, "made": {"Si–O": 1}}, "gas's_atoms_from_its_centre_Å": "Cl -0.21 0.08 -0.95; Cl 0.21 -0.08 0.95", "film's_atoms_within_4_Å_of_that_centre": "O 2.59 0.58 -0.22; O -0.21 -2.71 0.61; O -2.07 1.43 1.42; O -2.43 -1.76 -0.53; O 2.10 -0.86 -2.17; O -1.29 2.76 -0.82; Si -2.49 2.03 -0.01; O -3.13 0.82 -0.87; Si -1.41 -3.01 -0.44; O 2.12 1.28 2.34; P 3.21 0.01 -1.52; Si -3.18 -0.68 -1.46; Si 3.17 1.29 1.14; Si -1.69 1.68 2.96; O -0.21 2.34 3.06; O -0.72 -3.37 -1.84; Si 0.57 -3.51 1.76; O -2.53 -0.81 -2.97"}}, "barrier_to_diffusion_eV": {"r²SCAN+rVV10": 2.57, "rev-vdW-DF2": 2.66, "PBE0-D3(BJ)": 2.61, "r²SCAN": 2.65}, "the_step_across_that_top_in_r²SCAN+rVV10": {"gas's_move_Å": 3.1, "film's_largest_move_Å": 0.5, "smallest_ring_found_that_the_gas_passes_through": "Si₈PO₉", "top_above_the_minima_on_its_two_sides,_at_the_relaxations'_settings_eV": [0.71, 0.36]}}, "cell 3": {"search": "The potential tried 72 windows and relaxed 74 hops among 58 sites, in 45,479 force calls. The path repeats after 16.3 Å. DFT was run at 3 of its 18 tops, and at 4 of rival paths.", "highest_top": {"energy_above_the_free_gas_eV": {"r²SCAN+rVV10": 1.58, "rev-vdW-DF2": 1.77, "PBE0-D3(BJ)": 1.64, "r²SCAN": 2.09}, "r²SCAN+rVV10": {"it_is": "a converged saddle", "zero-point_energy_above_the_free_gas's_eV": 0.04, "gas's_wavenumbers_per_cm": [110, 150, 180, 180, 580], "gas's_bonds_Å": [1.957], "nearest_contacts_Å": "Cl···B 2.62, Cl···O 2.75, Cl···O 2.83, Cl···O 2.86, Cl···O 2.88, Cl···O 2.88", "gas's_Bader_charge": 0.01, "from_its_centre_to_the_untouched_film's_nearest_atom_Å": 1.73, "film's_largest_move_Å": "O 1.45", "film's_strain_energy_eV": 1.36, "film's_bonds_changed": {"made": {"Si–O": 1}}, "gas's_atoms_from_its_centre_Å": "Cl -0.33 0.79 -0.47; Cl 0.33 -0.79 0.47", "film's_atoms_within_4_Å_of_that_centre": "O 1.13 -0.84 -2.33; O 2.78 0.18 -0.99; B 2.92 -0.53 0.18; B 2.13 0.11 -2.16; O -1.15 -1.72 -2.23; O -0.41 -0.04 3.09; O -2.04 -2.49 0.16; O -2.72 1.79 0.79; O 3.17 0.19 1.32; Si -1.38 -2.99 -1.21; O 2.95 -1.89 0.16; P 0.04 -1.48 -3.20; O -0.73 2.63 2.30; O -0.88 3.48 -0.23; O -3.56 -0.40 0.46; Si -1.71 3.00 1.09; O 1.67 3.11 -0.98; O -0.35 -2.55 2.66; P -1.08 -1.30 3.32; O 0.09 -3.60 -1.01; Si -3.09 -1.77 1.15; B -3.74 0.95 0.48; O -2.50 -1.42 2.63"}}, "barrier_to_diffusion_eV": {"r²SCAN+rVV10": 2.06, "rev-vdW-DF2": 2.17, "PBE0-D3(BJ)": 2.02, "r²SCAN": 2.1}, "the_step_across_that_top_in_r²SCAN+rVV10": {"gas's_move_Å": 1.8, "film's_largest_move_Å": 1.5, "smallest_ring_found_that_the_gas_passes_through": "Si₇B₃PO₁₁", "top_above_the_minima_on_its_two_sides,_at_the_relaxations'_settings_eV": [0.31, 1.02]}}, "cell 4": {"search": "The potential tried 71 windows and relaxed 14 hops among 32 sites, in 18,685 force calls. The path repeats after 12.0 Å. DFT was run at 1 of its 3 tops, and at 0 of rival paths.", "highest_top": {"energy_above_the_free_gas_eV": {"r²SCAN+rVV10": 1.17, "rev-vdW-DF2": 1.23, "PBE0-D3(BJ)": 1.3, "r²SCAN": 1.66}, "r²SCAN+rVV10": {"it_is": "a converged saddle", "zero-point_energy_above_the_free_gas's_eV": 0.05, "gas's_wavenumbers_per_cm": [160, 170, 190, 260, 540], "gas's_bonds_Å": [1.978], "nearest_contacts_Å": "Cl···B 2.56, Cl···O 2.77, Cl···O 2.80, Cl···O 2.80, Cl···O 2.92, Cl···O 2.92", "gas's_Bader_charge": 0.03, "from_its_centre_to_the_untouched_film's_nearest_atom_Å": 2.19, "film's_largest_move_Å": "O 0.56", "film's_strain_energy_eV": 0.67, "film's_bonds_changed": "none", "gas's_atoms_from_its_centre_Å": "Cl 0.03 -0.94 0.31; Cl -0.03 0.94 -0.31", "film's_atoms_within_4_Å_of_that_centre": "O 2.58 -0.27 -0.63; O -0.38 0.57 2.64; O 1.02 -1.47 -2.22; O 2.16 0.91 1.69; B -0.96 -0.69 2.65; O -2.56 1.47 1.04; O -0.87 0.19 -3.03; Si -0.48 -1.37 -2.83; O -1.59 -2.05 -1.85; O -2.23 -0.85 2.17; Si 1.11 1.17 2.87; Si 3.17 0.84 0.42; O -3.25 -0.70 -0.33; Si -3.17 -0.02 1.13; P 2.54 -1.13 -1.92; O -0.31 -1.75 3.22; O -1.17 3.52 0.91; O -2.72 1.87 -1.96; Si -3.17 -1.75 -1.56; Si -1.81 1.48 -3.23"}}, "barrier_to_diffusion_eV": {"r²SCAN+rVV10": 1.61, "rev-vdW-DF2": 1.59, "PBE0-D3(BJ)": 1.67, "r²SCAN": 1.65}, "the_step_across_that_top_in_r²SCAN+rVV10": {"gas's_move_Å": 6.8, "film's_largest_move_Å": 0.4, "smallest_ring_found_that_the_gas_passes_through": "Si₅BPO₇", "top_above_the_minima_on_its_two_sides,_at_the_relaxations'_settings_eV": [1.57, 1.61]}}, "cell 5": {"search": "The potential tried 73 windows and relaxed 40 hops among 35 sites, in 28,854 force calls. The path repeats after 16.9 Å. DFT was run at 1 of its 10 tops, and at 3 of rival paths.", "highest_top": {"energy_above_the_free_gas_eV": {"r²SCAN+rVV10": 1.04, "rev-vdW-DF2": 1.09, "PBE0-D3(BJ)": 1.15, "r²SCAN": 1.52}, "r²SCAN+rVV10": {"it_is": "a converged saddle", "zero-point_energy_above_the_free_gas's_eV": 0.04, "gas's_wavenumbers_per_cm": [80, 120, 150, 210, 570], "gas's_bonds_Å": [1.962], "nearest_contacts_Å": "Cl···O 2.68, Cl···O 2.71, Cl···O 2.82, Cl···O 2.83, Cl···O 2.99, Cl···O 3.04", "gas's_Bader_charge": 0.01, "from_its_centre_to_the_untouched_film's_nearest_atom_Å": 1.82, "film's_largest_move_Å": "O 1.01", "film's_strain_energy_eV": 0.78, "film's_bonds_changed": "none", "gas's_atoms_from_its_centre_Å": "Cl -0.83 0.35 0.38; Cl 0.83 -0.35 -0.38", "film's_atoms_within_4_Å_of_that_centre": "O 0.62 2.29 -1.38; O -1.18 -2.58 1.11; P 0.12 1.67 -2.59; O -1.47 -1.24 -2.47; O 1.62 -2.44 1.14; O 1.79 1.61 2.07; O -1.45 1.31 -2.56; O 0.82 0.37 -3.12; O -0.50 0.86 3.32; P -2.30 -0.06 -2.64; Si 0.26 -3.20 1.53; O -2.82 0.18 2.18; Si 0.71 1.93 3.23; O -3.46 0.12 -1.65; Si 3.28 1.05 1.75; O 3.26 -0.53 2.04; O 3.71 1.36 0.23"}}, "barrier_to_diffusion_eV": {"r²SCAN+rVV10": 1.57, "rev-vdW-DF2": 1.49, "PBE0-D3(BJ)": 1.56, "r²SCAN": 1.6}, "the_step_across_that_top_in_r²SCAN+rVV10": {"gas's_move_Å": 3.9, "film's_largest_move_Å": 0.8, "smallest_ring_found_that_the_gas_passes_through": "Si₈BP₂O₁₁", "top_above_the_minima_on_its_two_sides,_at_the_relaxations'_settings_eV": [0.69, 0.74]}}}, "notes_on_the_results": {"doubts": ["The search in cell 1 stopped at its limit, so a lower path is more likely to have been missed there.", "The search in cell 2 stopped at its limit, so a lower path is more likely to have been missed there."]}, "run_times": ["r²SCAN+rVV10 relaxation and vibrations of the free gas, in VASP (2 atoms): 328 s on 16 vCPUs (AMD EPYC).", "single points in r²SCAN+rVV10, then rev-vdW-DF2, then r²SCAN, then PBE0-D3(BJ), in VASP, 16 runs (2 to 115 atoms): 321 to 1,851 s each on 16 vCPUs (AMD EPYC, Intel Xeon).", "r²SCAN+rVV10 relaxation of the film alone, in VASP, 10 runs (113 atoms): 293 to 1,216 s each on 16 vCPUs (AMD EPYC, Intel Xeon).", "the search for sites and paths with the learned potential PET-MAD-S 1.6, 5 runs (115 atoms): 3,398 to 10,638 s each on 16 vCPUs (AMD EPYC).", "r²SCAN+rVV10 relaxation of the gas at a site, in VASP, 15 runs (115 atoms): 145 to 1,099 s each on 16 vCPUs (AMD EPYC, Intel Xeon).", "r²SCAN+rVV10 search for the saddle at a top, in VASP, 26 runs (115 atoms): 359 to 999 s each on 16 vCPUs (AMD EPYC, Intel Xeon).", "r²SCAN+rVV10 relaxations from both sides of the highest top, in VASP, 5 runs (115 atoms): 1,333 to 3,258 s each on 16 vCPUs (AMD EPYC, Intel Xeon).", "single points in r²SCAN+rVV10, in VASP, 10 runs (113 atoms): 217 to 345 s each on 16 vCPUs (AMD EPYC, Intel Xeon).", "r²SCAN+rVV10 vibrations of the gas in the held film, in VASP, 10 runs (115 atoms): 736 to 1,748 s each on 16 vCPUs (AMD EPYC, Intel Xeon)."]}